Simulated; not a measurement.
{"property": "migration barrier of a dopant or an impurity", "host": "InP", "host_structure": "zinc-blende", "guest": "Co", "defect": "interstitial Co", "charge": 1, "unpaired_electrons": 2, "choice_of_charge": "A rough first look in r²SCAN tried the charges +3, +2, +1 and 0, and set aside +3, for which it had no lowest form that held its carriers. This one was taken as the lowest of the rest over part of the gap. It needn't be the stable one at a given Fermi level.", "definition": "The highest point of the lowest path that was found on which the guest can travel without end in at least one direction, counted from the defect's lowest form (a form is a relaxed local minimum), at a fixed charge and spin. As for diffusion in equilibrium, the path needn't pass through that form, though a guest that starts there has to get out of it first. The guest may take a host atom's site while that atom stays beside it (within 3.3 Å for the lowest form, unless the path has a lower one, and about 4.7 Å on the way, or 0.3 Å more in the larger cell). It leaves out the energy to form the defect, and any trapping at others.", "method": "Plane-wave PAW DFT in our DFT code, on the host's r²SCAN lattice, with the supercell fixed and all atoms free. Forms were relaxed from many starts and joined by climbing-image elastic bands, in r²SCAN at 420 eV, in 64 sites with 2×2×2 k-points. The search then went on from its low forms and hops in 216 sites with one mean-value k-point. In all it took 78 relaxations and 37 bands in r²SCAN. r²SCAN's barrier is from single points on the deciding structures, at 520 eV with 2×2×2 k-points. HSE06's adds to each of those the change from r²SCAN to HSE06 in the 64-site cell, where both relaxed the forms and the bands. HSE06 had no search of its own. The number of unpaired electrons was held, and a path on which it changes could be lower. A charged cell has a uniform background, and no correction, which would nearly cancel in a barrier. There is no zero-point, thermal, spin–orbit or added dispersion term.", "known_errors": "Against measured barriers of interstitials, r²SCAN missed 13 in covalent semiconductors, mostly silicon, by 0.11 eV on average (at worst 0.75 too low); 5 of H, Li and He in TiO₂, SnO₂ and In₂O₃ by 0.42 eV on average (at worst 1.15 too low); and 10 loosely measured ones, most in nitrides, by 0.43 eV on average (at worst 1.15 too low). HSE06 did about as well. None was of a halogen or in HfO₂, ZrO₂ or Al₂O₃, and a measured barrier can include trapping or be along a harder direction. The search can miss a lower form or path. A second one, with other random starts and twice the effort, moved 3 of 97 barriers by over 0.1 eV. VASP, on the same structures, came within 0.02 eV of 18 r²SCAN barriers of closed-shell defects in hosts with a gap, on average, and 0.11 at worst.", "doubts": ["Some of these results are doubtful; see the notes after them."], "migration_barrier_eV": {"r2SCAN": 0.51, "HSE06": 0.5}, "r2SCAN_barrier_is_for_travel": "in all three dimensions", "directions": {"about": "These are r²SCAN's as relaxed, and those by extent count from form A. Directions and planes are in the conventional cell, and stand for their equivalents, which together may span more dimensions than one path does. All but the lowest had a lighter search, and so are upper bounds.", "r2SCAN_barriers_by_extent_of_travel_eV": {"in all three dimensions": 0.5}}, "path": {"about": "Structures and energies here are r²SCAN's as relaxed, before the final single points, and energies count from form A. A letter stands for all of a form's copies by symmetry, and a hop may be taken either way. Up to five of the lowest forms are listed, with those on the path. Other atoms than those named may lie well off their sites.", "forms": {"A": {"r2SCAN_energy_eV": 0.0, "is": "Co between the sites. Nearest to the guest are 3 P at 2.37 to 2.39 Å and 3 In at 2.77 Å."}, "B": {"r2SCAN_energy_eV": 0.4, "is": "Co between the sites. Nearest to the guest are 4 In at 2.68 to 2.76 Å and 6 P at 2.78 to 3.02 Å."}}, "hops": [{"hop": 1, "between": ["A", "B"], "largest_moves": "Co by 1.9 Å", "r2SCAN_energies_along_it_eV": [-0.01, 0.09, 0.23, 0.5, 0.42, 0.4], "is_the_highest": true, "its_moments_or_occupations_change_on_the_way": true}, {"hop": 2, "between": ["A", "A"], "largest_moves": "Co by 1.1 Å", "r2SCAN_energies_along_it_eV": [-0.01, 0.03, 0.04, 0.03, 0.0]}], "a_sequence_of_hops_that_repeats": [1, 1, 2], "at_the_highest_saddle": "Nearest to the guest are 3 P at 2.45 to 2.57 Å and 3 In at 2.57 to 2.72 Å."}, "r2SCAN_as_relaxed_by_sites_in_the_supercell_eV": {"64": 0.51, "216": 0.5, "64, for the larger cell's form and saddle": 0.51}, "structures": {"about": "The cells are the host's r²SCAN ones. The atoms are those within 4.5 Å of the guest, in Å from it, as r²SCAN relaxed them. The saddle needn't lie beside the lowest form.", "space_group": "F-43m (216)", "conventional_cell_ang": [[5.907, 0.0, 0.0], [0.0, 5.907, 0.0], [0.0, 0.0, 5.907]], "supercell_ang": [[0.0, -17.722, 0.0], [-17.722, 0.0, 0.0], [0.0, 0.0, -17.722]], "lowest_form": ["Co 0.00 0.00 0.00", "P -1.83 -1.07 1.07", "P 1.08 -1.07 -1.84", "P 1.08 1.85 1.07", "In -0.36 -2.72 -0.38", "In -0.36 0.38 2.72", "In 2.72 0.37 -0.37", "P -1.84 1.86 -1.86", "In -3.37 0.40 -0.40", "In -0.38 0.40 -3.38", "In -0.38 3.39 -0.40", "P 1.14 -4.09 1.12", "P 1.14 -1.12 4.09", "P 4.11 -1.12 1.12", "In 2.60 -2.58 2.58"], "highest_saddle": ["Co 0.00 0.00 0.00", "P 0.33 -2.37 -0.51", "P 0.33 0.51 2.37", "In 2.07 -1.08 1.08", "P -2.47 0.49 -0.49", "In -1.19 -1.06 -2.20", "In -1.19 2.20 1.06", "In 1.79 1.97 -1.97", "P 3.32 0.50 -0.50", "P 0.35 0.50 -3.50", "P 0.35 3.50 -0.50", "In -1.12 -3.90 0.96", "In -1.12 -0.96 3.90", "In -4.04 -0.96 0.96", "P -2.60 -2.45 2.45"]}, "notes_on_the_results": {"doubts": ["The search reached its limit of time before it had tried every likely hop, so a lower path is likelier than usual."]}, "warnings_in_any_run_including_those_set_aside": {"cutoff_below_recommended": "The cutoff of 420 eV is below the recommended 500 eV.", "changed_orbitals": "An atom's p, d or f electrons moved to other orbitals or atoms between two SCF runs.", "barrier_in_doubt": "The path is highest at an end point, so it has no barrier, to the accuracy of force_tolerance.", "neb_electronic_states": "The barrier may be based on energies from two different electronic states.", "neb_end_point": "The last end point is at least 0.037 eV higher than another geometry on the same side of the energy maximum, so the barrier from this end point is underestimated."}, "run_times": ["a first look at one charge, with several r²SCAN relaxations side by side, in our DFT code (65 atoms): 2,309 s on 16 vCPUs (AMD EPYC).", "a stretch of the search, which is many r²SCAN relaxations and elastic bands, in our DFT code, 9 runs (65 atoms): 6,347 to 9,549 s each on 16 vCPUs (AMD EPYC).", "r²SCAN single point, in our DFT code, 4 runs (65 atoms): 28 to 103 s each on 16 vCPUs (AMD EPYC).", "a stretch of the search, which is many r²SCAN relaxations and elastic bands, in our DFT code, 5 runs (217 atoms): 2,696 to 12,570 s each on 32 vCPUs (AMD EPYC, Intel Xeon).", "r²SCAN single point, at the higher cutoff and on the finer mesh, in our DFT code, 2 runs (217 atoms): 811 to 814 s each on 32 vCPUs (AMD EPYC).", "relaxations in r²SCAN and then in HSE06, in our DFT code (65 atoms): 722 s on 16 vCPUs (AMD EPYC).", "relaxations in r²SCAN and then in HSE06, in our DFT code (65 atoms): 643 s on 32 vCPUs (AMD EPYC).", "elastic bands in r²SCAN and then in HSE06, with their ends' relaxations, in our DFT code, 2 runs (65 atoms): 2,002 to 4,444 s each on 32 vCPUs (Intel Xeon).", "HSE06 single point, in our DFT code (65 atoms): 1,320 s on 16 vCPUs (AMD EPYC)."]}